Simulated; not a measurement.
{"formula": "SrY2Si3O10", "space_group": "P-1", "property": "point defect", "of": {"defect": "interstitial H"}, "method": {"name": "r²SCAN supercell at one k-point, searched from several starting structures in PBEsol, corrected for its size, and set against HSE06's band edges", "program": "VASP 6.6.1, with our DFT code for the band edges and the permittivity, and pydefect 0.10.1 for the correction", "known_error": "Hydrogen's levels were 0.07 eV from measured ones on average in eight semiconductors, though in wide gaps it came out deep where a shallow state is also seen; formation energies were 0.5 eV off for Schottky and Frenkel pairs, nearly all in halides, and a like calculation of neutral oxygen vacancies was 0.8 eV off."}, "notes": ["Charges from +1 to −1 were calculated, in a supercell of 64 atoms whose images lie 9.5 Å apart. There, at one mean-value k-point, away from Γ, VASP relaxed eleven defect structures with PBEsol, and then, with r²SCAN, the best at each charge that the defect held. A relaxation stops, often at its first step in the second functional, once it is predicted to gain under 4 meV more in the first or 8 meV in the second, and that gain is counted. One that runs out of steps may have up to 50 meV left. The size correction (after Kumagai and Oba) uses a static permittivity of 8.7 to 11.2 by axis.", "Only its likeliest places were calculated, so a lower one may have been missed. Only the nearest neighbours are listed, so longer bonds may be left out. HSE06 often makes so wide a gap too narrow, by a few tenths of an eV or, in the widest, by over 2 eV, so levels may lie further from one edge or both than is given, and one just inside the true gap may be missed. The edges' error also passes into the formation energies of charged states, and of those with a shallow or localised carrier.", "The remaining notes are on the crystal's structure and ground state.", "The gap in r²SCAN is typically 20 to 30% too narrow, by our tests."], "values": {"host_band_gap_eV": 6.82, "stable_charges": [1, -1], "transition_levels": [{"charges": "+1/-1", "above_valence_band_eV": 4.45, "below_conduction_band_eV": 2.37}], "formation_energy_with_fermi_level_at_valence_band_top_eV": {"+1": -2.32, "-1": 6.58}, "formation_energy_with_fermi_level_in_mid_gap_eV": 1.09, "growth_for_these_energies": {"favours_the_defect": "most", "chemical_potentials_from_elements_at_0_K_eV": {"H": -0.71}, "in_equilibrium_with": ["H₂ gas at 1000 K and 1 bar"]}}, "structure": {"cell": {"a": 6.763, "b": 6.901, "c": 9.281, "alpha": 72.31, "beta": 86.39, "gamma": 88.05}, "sites": [["Sr", "2i", 0.0977, 0.4057, 0.3179], ["Y", "2i", 0.3406, 0.237, 0.6903], ["Y", "2i", 0.3609, 0.7458, 0.9927], ["Si", "2i", 0.1651, 0.8583, 0.3319], ["Si", "2i", 0.1726, 0.2272, 0.0412], ["Si", "2i", 0.3791, 0.755, 0.6273], ["O", "2i", 0.0303, 0.2781, 0.618], ["O", "2i", 0.0329, 0.7088, 0.0371], ["O", "2i", 0.1153, 0.0855, 0.2195], ["O", "2i", 0.2397, 0.8859, 0.4883], ["O", "2i", 0.2698, 0.5445, 0.7169], ["O", "2i", 0.3184, 0.3994, 0.0656], ["O", "2i", 0.3226, 0.1029, 0.9546], ["O", "2i", 0.3308, 0.7427, 0.2506], ["O", "2i", 0.3862, 0.8945, 0.7404], ["O", "2i", 0.4116, 0.2929, 0.4482]], "relaxed_in": "r²SCAN", "starting_structure": "a measured one from the Crystallography Open Database"}, "ground_state": {"method": "r²SCAN", "program": "our DFT code", "energy_above_hull_meV_per_atom": 0, "magnetic_order": "none"}, "notes_on_the_results": {"notes": ["Aligned by the mean electrostatic potential, HSE06's valence-band top lies 0.81 eV below r²SCAN's, and its conduction-band bottom 0.26 eV above r²SCAN's, whose gap is 5.74 eV with the supercell's settings. Unless it is said below, a deep level stays put while those edges move, so its depth changes by that edge's shift.", "The level (+1/−1) takes more than one electron at once (negative U), and there the charge 0 lies 1.26 eV higher.", "At a charge of +1, it has 1 O at 1.07 Å. At a charge of −1, it has 1 Si at 1.60 Å and 1 Sr at 2.31 Å, and one O atom has moved 0.7 Å away from it.", "With the Fermi level at the valence-band top, the formation energy is 3.40 eV at a charge of 0. By these runs that charge is never stable.", "H₂ is taken as no richer than at 1000 K and 1 bar, and all else is at 0 K. Steam and hydrogen's other gaseous compounds are counted only as solids at 0 K, so in a crystal that hydrogen reduces easily the true formation energy is higher. With the Fermi level less than 2.32 eV above the valence-band top, or less than 0.23 eV below the conduction-band bottom, its energy is below zero, so it would form until it had pushed the Fermi level back."]}, "run_times": {"this_property": ["Our DFT code, r²SCAN single point (32 atoms, 24 k-points): 6 s on 16 vCPUs (AMD EPYC).", "Our DFT code, HSE06 single point with band energies (32 atoms, 18 k-points, bands at 1 k-point): 2.8 min on 16 vCPUs (AMD EPYC).", "Our DFT code, r²SCAN single point with band energies (32 atoms, 54 k-points, bands at 4 k-points): 13 s on 16 vCPUs (Intel Xeon).", "Our DFT code, r²SCAN DFPT Γ-point phonons, permittivity and Born charges with their ground state (32 atoms, 24 k-points, further k-points of its own for the field's response): 86 s on 16 vCPUs (AMD EPYC).", "pydefect, finite-size charge corrections, 11 runs: 2 to 3 s each on 4 vCPUs (AMD EPYC), summing to 25 s.", "Its runs, timed or not, include those on the perfect crystal, and any on an element, but not those behind its hull of competing phases."]}}